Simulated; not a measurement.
{"formula": "Sr3Ag4Sb4", "space_group": "Immm", "property": "surface energy and work function", "of": {"face": "(0 0 1)", "terminations": ["half a plane of Sr, with 2 Ag at 0.61 Å beneath it as cut", "half a plane of Sr, with SrSb2 at 2.07 Å beneath it as cut"]}, "method": {"name": "r²SCAN+rVV10 on a slab", "program": "dft", "known_error": "In our r²SCAN tests, work functions were 0.2 eV too low on average and up to 0.7 (37 faces of 16 crystals), and five elements' mean surface energies within 21% of measurement; compounds' are untested."}, "notes": ["The surface stress is rough: in our test on one face of a metal, it went from 0.8 to 1.9 N/m with the mesh and the thickness.", "The cut leaves half of one plane on each side, and a face that ends in a whole plane can have very different values.", "The cut breaks 11.1 Sr–Sb (3.41 to 3.50 Å), 8.3 Sr–Ag (3.40 to 3.45 Å), 5.5 Ag–Sb (2.81 Å) and 1.4 Sr–Sr (4.13 Å) bonds per nm², for the two new faces together.", "The slab's two sides differ, so its energy and stress are their means, and any pair of numbers is in the order of the terminations.", "The slab is bare and stoichiometric. A learned potential (PET-OMat) chose its cut and starting positions, from which r²SCAN+rVV10 relaxed it, with its middle held. A reconstruction may have been missed, and no other thickness was tried.", "The values leave out spin–orbit coupling."], "structure": {"cell": {"a": 4.844, "b": 7.464, "c": 15.777}, "sites": [["Sr", "2a", 0, 0, 0], ["Sr", "4j", 0.5, 0, 0.369], ["Ag", "8l", 0, 0.3086, 0.3303], ["Sb", "4h", 0, 0.1941, 0.5], ["Sb", "4i", 0, 0, 0.2171]], "relaxed_in": "r²SCAN+rVV10", "starting_structure": "a calculated one, made by putting other elements into a structure from the Materials Project or the Crystallography Open Database and relaxing it with the learned potential PET-OMat", "slab": {"atoms": 44, "thickness_A": 15.8, "surface_cell": {"a": 7.46, "b": 9.69, "gamma": 90.0}}}, "values": {"mean_surface_energy_J_per_m2": 0.86, "work_function_eV": [2.84, 2.19], "mean_tensile_surface_stress_averaged_over_directions_N_per_m": 0.1, "outer_atoms_move_out_from_slab_middle_A": [{"Sr": -0.2}, {"Sr": -0.38}]}, "ground_state": {"method": "r²SCAN+rVV10", "program": "dft", "energy_above_hull_meV_per_atom": 7, "magnetic_order": "none"}, "notes_on_the_results": {"notes": ["Another cut of this face gives 0.94 J/m², as the mean of its two sides.", "Another cut of this face gives 0.98 J/m²."]}, "run_times": {"this_property": ["The learned potential PET-OMat, first guess at the structure, which DFT may not use (11 atoms): 6 s on 4 vCPUs (AMD EPYC).", "The learned potential PET-OMat, screening and relaxations of candidate slabs, 3 runs (at most 112 atoms): from 63 s (1 face) to 5.4 min (13 faces) on 16 vCPUs (AMD EPYC), summing to 7.8 min.", "r²SCAN+rVV10 relaxation in a fixed cell, 5 runs (cell with vacuum): from 67 s (55 atoms, 15 k-points, 5 steps) to 2.7 min (44 atoms, 20 k-points, 4 steps) on 16 vCPUs (Intel Xeon), summing to 8.6 min.", "r²SCAN+rVV10 single point, 10 runs: from 30 s (11 atoms, 864 k-points) to 3.8 min (22 atoms, 432 k-points) on 16 vCPUs, summing to 17 min.", "Together these used 8.9 vCPU-hours.", "These runs were for 5 cuts of its faces together."]}}